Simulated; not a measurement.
{"film": "amorphous In–Zn oxide (In:Zn = 1:1)", "defect": "an oxygen vacancy", "method": "Plane-wave PAW DFT in VASP 6.6.1, with the potentials In_d, Ga_d_GW, Zn, O and H, at 450 eV, in a periodic amorphous cell of about 72 metal atoms, made self-consistent at the one k-point (¼, ¼, ¼). Each run begins with a rough one in PBEsol, which in a charged cell gives a BRMIX warning, as it starts from neutral atoms. Every run is a single point at a structure that r²SCAN relaxed in our DFT code, in a cell that a learned potential had quenched. A defect's structure is a minimum from a search about one site. It needn't be the lowest there, nor its charge the stable one. The cell has one defect for about 100 O, and a uniform background cancels any charge. Its O are matched to the perfect film's by the least movement, which also names any vacant site, and a distance from the defect is from the nearest of that site and its H. r²SCAN and LAK are meta-GGAs, and HSE06 is a screened hybrid. A shift is a core electron's binding energy, as XPS sees it, less its element's mean in the perfect cell. An initial-state shift has no hole, and is that of the depth of r²SCAN's 1s level, for the metals too. A shift with the hole comes from the cost in total energy of taking an electron from one atom's O 1s, In 3d, Ga 2p or Zn 2p shell and out of the cell, while the valence electrons relax, without spin, and the atoms and the other core electrons are held. That cost less the 1s level's depth is set against its mean over eight O, or two atoms of that metal, drawn at random from the perfect cell, and the difference is added to the initial-state shift. A defect's cell is aligned with the perfect one on the levels of the half of the atoms that lie furthest from the defect. The atoms described are any hydroxyl's O, the nearest metal to any H on metal and, where electrons are trapped, the nearby metal or pair of metals whose spheres gain most s electrons in r²SCAN. Beside an H, those must also match the metals that hold the electrons in our DFT code. If that leaves no O or no metal, the most changed one is added, which is that within 4 Å whose 1s level the defect moves most, up or down. In, Ga and Zn count as bonded to O within 2.65, 2.35 and 2.5 Å, and to H within 2.45, 2.2 and 2.25, and H to O within 1.3.", "film's_making": "The film is modelled by 7 cubic, periodic and stoichiometric cells of 162 atoms, with no surface and no hydrogen of their own. A learned potential cooled each from a melt, at 10 K/ps from 1,900 to 700 K, at no pressure. 5 more of this film's cells were dropped for beginning to crystallise. r²SCAN relaxed the cells to zero pressure, though a cube keeps a shear stress of about 1 GPa, and aged them: it put a vacancy (neutral, and +2) or a proton at each O, or a hydride beside each metal atom, relaxed, undid that and relaxed again, and kept any form that was over 0.04 eV lower with no O–O or metal–metal bond. A wider search can still find lower ones. A sputtered or ALD film isn't made so, and its structure may differ.", "known_errors": "An initial-state shift can have the wrong sign beside a defect: in our first 450 or so defects, r²SCAN's hole added 0.4 to 1.0 eV at a hydroxyl, and took 0.3 to 1.0 eV from a metal with trapped electrons, 0.2 ± 0.1 from a hydride's metal and 0.1 ± 0.2 from an O beside a vacancy. Beside a charged defect that was alone, with no free carriers, the shifts would be roughly 0.2 eV higher for each positive charge and lower for each negative one, which can be 100% of them, and that isn't added. The few drawn atoms leave the zero of the shifts with a hole unsure by about 0.04 eV, or 8% of a shift of 0.5 eV. In five defects' cells, a cutoff of 600 eV or four k-points moved r²SCAN's shifts by at most 0.01 eV, or 2% of their mean size. Between gases, such shifts were within about 5% of those of PySCF with all electrons, though each metal had only two or three gases. No larger cell was tried, and no second code has repeated a film.", "lab_check": "Against hydroxyls' measured O 1s shifts in eight crystalline hydroxides and oxyhydroxides, r²SCAN's were 14% (0.16 eV) off on average, mostly too small, which passes our bar of 25%. LAK's and HSE06's were 12% off. In amorphous InGaZnO₄, ZnGa₂O₄ and ZnAl₂O₄, seven separations of O 1s from a metal's line, less the same in that metal's own oxide, were 92% (0.23 eV) off in r²SCAN, which misses that bar, though the sources themselves scatter by 0.1 to 0.3 eV. The shifts of metal–metal bonds in GaSe and InSe had the right sign and were 33% too small, but are too few for a test. No shift at a vacancy or a hydride was checked.", "series": "XPS shifts: oxygen vacancies in amorphous In–Zn oxide (In:Zn = 1:1)", "cell": {"name": "cell 7, site 108", "atoms_with_no_defect": "In36 Zn36 O90", "side_Å": 12.81, "film's_density_g/cm³": 6.32}, "charge": "+2", "metals_about_the_vacant_site_in_the_perfect_film": "In4", "atoms_within_4_Å_of_the_defect_or_described_below,_by_their_numbers_in_this_cell,_xyz_in_Å": "the vacant site: 0.00 0.00 0.00; O 77: -1.49 0.29 0.21; In 19: 0.12 1.71 0.33; O 139: 0.68 -1.54 1.61; In 8: -1.40 -1.39 1.56; In 35: 2.25 -1.41 0.18; In 17: -1.85 0.34 -1.91; O 131: 0.02 1.03 -2.47; O 80: 0.37 1.60 2.38; O 147: 1.38 -1.84 -1.79; O 119: 1.90 2.49 -0.44; O 141: -1.61 -1.85 -2.15; O 151: 3.12 0.35 1.07; Zn 54: 1.07 -0.49 -3.26; O 74: -1.06 3.39 -0.05; Zn 38: 2.15 1.12 2.82; Zn 69: 2.64 1.83 -2.21; O 159: -2.41 -3.06 0.70; Zn 59: 0.01 -3.04 -2.55", "about_this_form": ["This form is a minimum in r²SCAN, but not in HSE06. Relaxing it in HSE06 in our DFT code led to another structure, with a move of 0.7 Å and a formation energy about 0.1 eV lower. All values here, HSE06's included, are at r²SCAN's structure.", "A wider search in r²SCAN has since found a lower form at this site and charge."], "atoms": [{"line": "O 1s of atom 77", "is": "the most changed O within 4 Å", "neighbours_(and_how_many_O_each_metal_has)": "In at 2.14 Å (5 O), In at 2.15 Å (4 O), In at 2.16 Å (4 O)", "from_the_defect_Å": 1.53, "in_the_perfect_film": "In at 2.08 Å (6 O), In at 2.11 Å (6 O), In at 2.16 Å (5 O)", "moved_from_there_Å": 1.23, "initial-state_shift_in_r²SCAN_eV": 0.79, "of_which_the_change_from_the_perfect_film_eV": 0.92, "shift_with_the_hole_eV": {"r²SCAN": 0.53, "LAK": 0.59, "HSE06": 0.6}}, {"line": "In 3d of atom 19", "is": "the most changed metal within 4 Å", "neighbours": "O at 2.08, 2.08, 2.09 and 2.15 Å; nearest metal Zn at 3.27 Å", "from_the_defect_Å": 1.75, "in_the_perfect_film": "O at 2.05, 2.06, 2.10, 2.14 and 2.58 Å; nearest metal Zn at 3.09 Å", "moved_from_there_Å": 0.47, "initial-state_shift_in_r²SCAN_eV": 0.55, "of_which_the_change_from_the_perfect_film_eV": 0.56, "shift_with_the_hole_eV": {"r²SCAN": 0.45, "LAK": 0.48, "HSE06": 0.55}}], "other_atoms_within_4_Å": {"columns": "the atom (and its neighbours), its distance from the defect in Å, its initial-state shift in r²SCAN, and the change in that from the perfect film, in eV", "rows": ["O 139 (In3, was In3Zn) 2.33 0.12 -0.31", "In 8 (4 O, was 5 O) 2.51 0.51 0.04", "In 35 (5 O) 2.66 0.46 0.02", "In 17 (5 O, was 6 O) 2.68 0.46 0.37", "O 131 (InZn2) 2.68 0.10 0.50", "O 80 (InZn2) 2.90 -0.11 -0.05", "O 147 (InZn3) 2.91 -0.03 0.27", "O 119 (In2Zn2) 3.16 0.61 0.23", "O 141 (In2Zn2) 3.26 0.22 0.44", "O 151 (In2Zn2) 3.32 0.40 0.11", "Zn 54 (4 O) 3.47 -0.12 0.22", "O 74 (In3Zn, was In3) 3.56 0.25 0.32", "Zn 38 (4 O) 3.72 0.03 -0.04", "Zn 69 (4 O) 3.90 0.12 -0.08", "O 159 (In3Zn) 3.96 0.68 0.33", "Zn 59 (4 O) 3.96 0.39 0.24"]}, "initial-state_shifts_in_r²SCAN_of_the_cell's_89_O": {"mean_change_from_the_perfect_film_of_the_10_within_4_Å_eV": 0.27, "greatest_eV": {"here": 0.79, "at_the_same_sites_in_the_perfect_film": 0.75}, "number_over_+0.8_eV": {"here": 0, "at_the_same_sites_in_the_perfect_film": 0}}, "rough_addition_to_the_shifts_beside_the_defect_if_it_were_alone,_with_no_background_or_free_carriers,_as_a_point_charge_in_the_film's_calculated_static_permittivity_eV": 0.36, "mean_seconds_for_one_hole_on_16_vCPUs,_with_the_last_two_starting_from_r²SCAN's_orbitals": {"the start in PBEsol": 262, "r²SCAN": 562, "LAK": 652, "HSE06": 2468}, "run_times": ["r²SCAN ground state, with core levels and field gradients, in VASP, 2 runs (161 to 162 atoms): 487 to 746 s each on 16 vCPUs (AMD EPYC).", "single points with a core hole in r²SCAN, then LAK, then HSE06, in VASP, 2 runs (161 atoms): 3,265 to 4,630 s each on 16 vCPUs (AMD EPYC).", "LAK ground state, with core levels and field gradients, in VASP (161 atoms): 586 s on 16 vCPUs (Intel Xeon).", "HSE06 ground state, with core levels and field gradients, in VASP (161 atoms): 1,827 s on 16 vCPUs (Intel Xeon)."]}